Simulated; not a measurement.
{"formula": "BaYbCo4O7", "space_group": "Cc", "property": "magnetic ground state among collinear orders", "method": {"name": "r²SCAN+U (U = 2.3 eV on Co)", "program": "dft", "known_error": "On oxides and halides with a U in our tests, it told rightly whether a magnet has a net moment or is an antiferromagnet in 158 of 184, missed measured ordered moments by 0.3 μB on average, and gave an order to 10 of 11 that really have none."}, "notes": ["The moments are spins alone, and a site's is that within a sphere whose radius is about 0.4 of its atom's shortest bond.", "A label such as Co1 counts that element's sites, in the structure's order.", "The values with spin–orbit coupling rest on a further run, with no atom moved and the spins started along c. All the others leave it out.", "r²SCAN binds trivalent Yb too weakly, by about 0.6 eV for each Yb atom beyond its usual error, and divalent YbCl₂ by 0.4, in our tests against measurement. It also puts Yb's filled 4f levels too high, which narrows the gap of a compound of divalent Yb or closes it.", "Beside the open 4f shell of trivalent Ce, Eu or Yb, the gap in r²SCAN+U usually opens at the 4f levels, and was 4 to 8 times too narrow in our tests on five oxides.", "With a U, an order of the d orbitals can distort a crystal far more than it really does."], "caution": "Some of these results are doubtful; see the notes after them.", "values": {"magnetic_order": "ferrimagnetic", "kind_of_order_is_decided_in_this_method": true, "net_moment_μB_per_formula_unit": 2.0, "magnetisation_T": 0.13, "site_moments_μB": {"Yb": 0.91, "Co1": -2.41, "Co2": 2.76, "Co3": -2.38, "Co4": 2.45, "O1": 0.1, "O2": 0.16, "O4": 0.23, "O5": 0.16, "O6": -0.08}, "with_spin_orbit": {"sizes_of_spin_moments_μB": {"Yb": 0.84, "Co": {"from": 2.38, "to": 2.76}, "O": {"from": 0.02, "to": 0.23}}, "net_spin_moment_μB_per_formula_unit": 1.91}, "without_it_on_the_same_k_points": {"sizes_of_spin_moments_μB": {"Yb": 0.91, "Co": {"from": 2.38, "to": 2.76}, "O": {"from": 0.02, "to": 0.23}}, "net_spin_moment_μB_per_formula_unit": 2.0}, "list_of_orders": [{"order": "the ground state's order (spins opposed in all of the Co3–Co4 pairs at 3.05 Å, all of the Co1–Co4 pairs at 3.07 Å, none of the Yb–Yb pairs at 6.26 Å and none of the Co2–Yb pairs at 3.58 Å)", "energy_meV_per_magnetic_atom": -50}, {"order": "spins opposed in none of the Co3–Co4 pairs at 3.05 Å, all of the Co1–Co4 pairs at 3.07 Å, half of the Yb–Yb pairs at 6.26 Å and all of the Co2–Yb pairs at 3.58 Å", "energy_meV_per_magnetic_atom": -49}, {"order": "spins opposed in all of the Co3–Co4 pairs at 3.05 Å, all of the Co1–Co4 pairs at 3.07 Å, none of the Yb–Yb pairs at 6.26 Å and all of the Co2–Yb pairs at 3.58 Å", "energy_meV_per_magnetic_atom": -48}, {"order": "Co opposed to Yb (spins opposed in none of the Co3–Co4 pairs at 3.05 Å, none of the Co1–Co4 pairs at 3.07 Å, none of the Yb–Yb pairs at 6.26 Å and all of the Co2–Yb pairs at 3.58 Å)", "energy_meV_per_magnetic_atom": -3.1}, {"order": "parallel spins", "energy_meV_per_magnetic_atom": 0}]}, "structure": {"cell": {"a": 6.271, "b": 10.84, "c": 10.271, "beta": 90.37}, "sites": [["Ba", "4a", 0, 0.1669, 0], ["Yb", "4a", 0.0065, 0.1668, 0.379], ["Co", "4a", 0.008, 0.4949, 0.4403], ["Co", "4a", 0.2605, 0.0922, 0.6856], ["Co", "4a", 0.2736, 0.4201, 0.1893], ["Co", "4a", 0.4896, 0.1708, 0.187], ["O", "4a", 0.0045, 0.4969, 0.2475], ["O", "4a", 0.0394, 0.0049, 0.7563], ["O", "4a", 0.2662, 0.2613, 0.2737], ["O", "4a", 0.273, 0.2601, 0.7331], ["O", "4a", 0.2819, 0.1034, 0.5067], ["O", "4a", 0.2852, 0.4445, 0.0005], ["O", "4a", 0.4342, 0.1701, 0.0005]], "relaxed_in": "r²SCAN+U (U = 2.3 eV on Co)", "starting_structure": "a measured one from the Crystallography Open Database"}, "ground_state": {"method": "r²SCAN+U", "program": "dft", "energy_above_hull_meV_per_atom": 0}, "notes_on_the_results": {"notes": ["By their coarse meshes of k-points, the list's energies can be several meV off.", "The crystal's relaxation began in space group P31c with 26 atoms in the primitive cell, and didn't keep that symmetry.", "One structure of this formula that might lie lower, BaYbCo₄O₇ (from the Materials Project, space group Pna2_1, with 52 atoms in its primitive cell), went uncalculated, so the energy above the hull may be too low.", "Co spins are opposed in all of the Co3–Co4 pairs at 3.02 Å and in all of the Co2–Co3 pairs at 3.06 Å.", "This is the lowest state found from 84 collinear starts. The list's distances and energies, per Yb or Co atom, are from rougher runs with fewer k-points, on the structure relaxed from parallel spins. With the two compared states relaxed and with the full k-points, this state lies 54 meV per Yb or Co atom below parallel spins. The list leaves out further states, from −48 up.", "The electrons with a U may settle in several states, and this is the lowest that a search found in this cell. The orbitals with a U have less symmetry than the starting structure, and the atoms were free to follow. A run that starts from free atoms' orbitals, with high parallel spins, ends instead in a metal. That lies 16 meV per atom above the lowest state that a search of the orbitals finds, with both on a starting guess that a learned potential had relaxed and DFT hadn't."]}}